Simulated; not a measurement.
{"formula": "SrHg2O2Cl2", "space_group": "P2_1/c", "property": "point defect", "of": {"defect": "N on O's site", "site": ["O", "4e", 0.3266, 0.0767, 0.9972]}, "method": {"name": "HSE06 supercell at one k-point, with the atoms held where r²SCAN left them after a search in PBEsol, and corrected for its size", "program": "VASP 6.6.1, with our DFT code for the band gap and the permittivities, and pydefect 0.10.1 for the correction"}, "notes": ["Each charge's spin was chosen at a k-point that splits degenerate levels, and in PBEsol unless another came close there, so a higher one may be the true one. Only the nearest neighbours are listed, so longer bonds may be left out.", "The remaining notes are on the crystal's structure and ground state.", "The gap in r²SCAN is typically 20 to 30% too narrow, by our tests."], "caution": "Some of these results are doubtful; see the notes after them.", "values": {"host_band_gap_eV": 3.08, "stable_charges": null, "transition_levels": [{"charges": "+3/+2", "above_valence_band_eV": 0.45, "below_conduction_band_eV": 2.63}, {"charges": "+2/0", "above_valence_band_eV": null, "below_conduction_band_eV": null}, {"charges": "0/-1", "above_valence_band_eV": 1.78, "below_conduction_band_eV": 1.3}]}, "structure": {"cell": {"a": 8.297, "b": 7.103, "c": 11.597, "beta": 122.32}, "sites": [["Sr", "4e", 0.1523, 0.1236, 0.3752], ["Hg", "4e", 0.233, 0.5629, 0.6051], ["Hg", "4e", 0.397, 0.6696, 0.3658], ["O", "4e", 0.1522, 0.6827, 0.7288], ["O", "4e", 0.3266, 0.0767, 0.9972], ["Cl", "4e", 0.0924, 0.1777, 0.6273], ["Cl", "4e", 0.4572, 0.6024, 0.1137]], "relaxed_in": "r²SCAN", "starting_structure": "a calculated one from the Materials Project"}, "ground_state": {"method": "r²SCAN", "program": "our DFT code", "energy_above_hull_meV_per_atom": 0, "magnetic_order": "none"}, "notes_on_the_results": {"notes": ["Charges from +3 to −1 were calculated, in a supercell of 56 atoms whose images lie 10.9 Å apart. There, at one mean-value k-point, away from Γ, VASP relaxed 19 defect structures with PBEsol, and then, with r²SCAN, the best at each charge that the defect held. A relaxation stops, often at its first step in the second functional, once it is predicted to gain under 4 meV more in the first or 8 meV in the second, and that gain is counted. One that runs out of steps may have up to 50 meV left. The size correction (after Kumagai and Oba) uses a static permittivity of 9.7 to 10.9 by axis. Of two sites it is on the one that is lowest at a charge of −1, by 0.52 eV in PBEsol. Its other charges were started only there, and on another site its levels may differ.", "VASP then ran HSE06 on five of the defect's structures and on the perfect cell, with the atoms held. Those are the states that were stable in r²SCAN or might become so, and the hybrid hasn't tested any other charge. The valence-band top is the perfect cell's highest level, moved by r²SCAN's step from its k-point to the true top, and the gap of 3.1 eV is HSE06's by our DFT code. These values leave out spin–orbit coupling, which narrows the ground state's gap by 0.03 eV.", "The study in r²SCAN has these doubts. The closed shell at a charge of +1 came out unstable beside a stable open one, from whose structure it wasn't started. So a lower form or spin of it may have been missed, and its energy and levels aren't settled. That charge may be the lowest in mid-gap, so the energy there isn't settled. The hybrid ran only on its structures, so a level beside a charge of +1 isn't settled here either.", "As the Fermi level rises through the gap, the defect's charge seems to go from +3 to +2, then 0, then −1. (+3/+2) lies 0.45 eV above the valence-band top and 2.63 eV below the conduction-band bottom. (+2/0) isn't settled, and came out 1.12 eV above the valence-band top and 1.96 eV below the conduction-band bottom. It takes more than one electron at once (negative U), and there the charge +1 lies 0.31 eV higher. (0/−1) lies 1.78 eV above the valence-band top and 1.30 eV below the conduction-band bottom.", "Counting from the valence-band top, the study from r²SCAN's energies, in the same gap, has (+3/+2) at 0.30 eV; (+2/0) at 0.92 eV; (0/−1) at 1.79 eV. Not all of that study's levels are settled.", "At a charge of −1, it has 3 Hg at 2.06 to 2.11 Å and 1 Sr at 2.55 Å, where O had 2 Hg at 2.05 to 2.08 Å and 1 Sr at 2.54 Å, and one Hg atom has moved 0.7 Å towards the defect's site. At a charge of 0, with one unpaired electron and 76% of the atoms' spin on one N, it has 3 Hg at 2.06 to 2.46 Å and 1 Sr at 2.70 Å, where O had 3 Hg at 2.05 to 2.58 Å and 1 Sr at 2.54 Å. At a charge of +2, with one unpaired electron and 92% of the atoms' spin on one N and one O, it has 1 O at 1.32 Å and 2 Hg at 2.05 to 2.17 Å, where O had 2 Hg at 2.05 to 2.08 Å and 1 Sr at 2.54 Å (of which 1 Sr is now 3.53 Å away), and lies 0.9 Å off the site, and one O atom has moved 1.2 Å towards the defect's site. At a charge of +3, with two unpaired electrons and 78% of the atoms' spin on one O and one N, it has 1 O at 1.24 Å and 2 Hg at 2.18 to 2.22 Å, where O had 2 Hg at 2.05 to 2.08 Å and 1 Sr at 2.54 Å (of which 1 Sr is now 3.55 Å away), and lies 0.6 Å off the site, and one O atom has moved 1.8 Å towards the defect's site.", "At a charge of +3, HSE06 leaves a force of 1.4 eV/Å, net of any in the perfect cell, on an atom, so that state might gain up to some tenths of an eV by relaxing.", "In r²SCAN another spin lay about as low at a charge of +3. The hybrid wasn't run with that spin, so such a charge may be more stable than it seems here.", "In the study in r²SCAN, the last hole at a charge of +3 is bound hardly more deeply, if at all, than one that traps itself in the perfect crystal, which gains 0.36 eV with its self-interaction avoided. So it may belong or pass to the host, and that charge may not be stable. HSE06 often makes so wide a gap too narrow, by a few tenths of an eV or, in the widest, by over 2 eV, so levels may lie further from one edge or both than is given, and one just inside the true gap may be missed."], "on_the_method": {"known_error": "Only two deep acceptors' levels were checked, which were 0.06 and 0.13 eV deeper than measured."}}, "run_times": {"this_property": ["Our DFT code, r²SCAN single point (28 atoms, 18 k-points): 21 s on 4 vCPUs (Intel Xeon).", "Our DFT code, HSE06 single point with band energies (28 atoms, 18 k-points, bands at 1 k-point): 3.6 min on 32 vCPUs (Intel Xeon).", "Our DFT code, r²SCAN single point with band energies (28 atoms, 36 k-points, bands at 4 k-points): 13 s on 16 vCPUs (AMD EPYC).", "Our DFT code, r²SCAN DFPT Γ-point phonons, permittivity and Born charges with their ground state (28 atoms, 36 k-points, further k-points of its own for the field's response): 4.4 min on 16 vCPUs (Intel Xeon).", "pydefect, finite-size charge corrections, 25 runs: 2 to 3 s each on 4 vCPUs, summing to 57 s.", "Its runs, timed or not, include those on the perfect crystal, and the semilocal search for the defect's structures."]}}